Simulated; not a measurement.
{"formula": "HfIn2", "space_group": "Cmmm", "property": "orbital make-up of the electronic states", "method": {"name": "r²SCAN, with Löwdin's projections of the states", "program": "our DFT code", "known_error": "In our tests on 61 crystals, our DFT code and VASP agreed within 0.05 eV on a centre and 1 point on a share nine times in ten, but another choice of orbitals often changes a share by 10 to 60% of itself, and typically moves a centre by 0.1 eV, or by 0.3 for an early metal's d and 0.7 for a metal's p."}, "notes": ["Our DFT code projects the states on free atoms' orbitals, made orthogonal by Löwdin's method, and our own script averages over energy, so counts and shares are approximate.", "A shell's centre is the mean energy of the middle 80% of its filled states, over all its element's atoms, and its marks are the means around their 10% and 90% points. Its count includes its share of the bonds, so a formally empty shell has one too.", "Energies are from the Fermi level, and states are counted down to −17 eV. A shell may have gaps between its marks, so its centre is a mean and needn't be a level. Weight in a distant band can pull a mark far out, and the centre too.", "Densities of states are of both spins, and are converged to about 5%, except beside narrow peaks and in dips. Those at the Fermi level are averaged over about 0.1 eV, so beside a steep edge they take in its tail.", "The rest of the states lies in shells that aren't named, such as most elements' outer s, or in no orbital, as between the atoms. Most metals' empty p shells aren't projected on, so their neighbours' counts and shares take in part of that weight.", "These states are calculated without spin–orbit coupling, which would split Hf 5d and In 5p."], "values": {"filled_shells": {"Hf 5d": {"electrons_per_atom": 3.2, "centre_eV": -2.12, "lower_mark_eV": -5.8, "upper_mark_eV": -0.4}, "In 5s": {"electrons_per_atom": 1.0, "centre_eV": -6.18, "lower_mark_eV": -9.4, "upper_mark_eV": -2.3}, "In 5p": {"electrons_per_atom": 2.1, "centre_eV": -3.69, "lower_mark_eV": -8.0, "upper_mark_eV": -1.0}}, "states_at_the_fermi_level_per_eV_per_atom": 0.33, "mean_states_per_eV_per_atom_in_ranges_from_the_fermi_level": {"−1.5 to 0 eV": 0.47, "−0.3 to 0 eV": 0.42, "0 to 0.3 eV": 0.29, "0 to 1.5 eV": 0.52}, "shares_at_the_fermi_level_percent": {"Hf 5d": 61, "In 5p": 26, "In 5s": 8, "the rest": 5}, "states_at_the_fermi_level_per_eV_per_atom_of_its_element": {"Hf 5d": 0.59, "In 5s": 0.038, "In 5p": 0.13}}, "structure": {"cell": {"a": 4.314, "b": 13.551, "c": 4.465}, "sites": [["Hf", "4i", 0, 0.3433, 0], ["In", "2a", 0, 0, 0], ["In", "2c", 0.5, 0, 0.5], ["In", "4j", 0, 0.1756, 0.5]], "relaxed_in": "r²SCAN", "starting_structure": "a calculated one from the Open Quantum Materials Database"}, "ground_state": {"method": "r²SCAN", "program": "our DFT code", "energy_above_hull_meV_per_atom": 28, "magnetic_order": "none"}, "notes_on_the_results": {"notes": ["Within 1.5 eV of the Fermi level the density of states, per eV and atom and averaged over about 0.1 eV, is highest (0.89) at the upper end of that range. Within 1.5 eV of the Fermi level it is lowest (0.25) at +0.30 eV."]}, "run_times": {"this_property": ["Our DFT code, r²SCAN single point with density of states (6 atoms, 648 k-points, 3,840-point k-mesh for the density of states): 47 s on 16 vCPUs (Intel Xeon)."]}}